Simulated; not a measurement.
{"formula": "NaLiCa2Cl6", "space_group": "R3", "property": "electric field gradients and quadrupole couplings", "method": {"name": "r²SCAN+rVV10", "program": "dft", "known_error": "In our tests on 74 crystals, 83 quadrupole couplings of various elements lay typically 10% from the measured ones, and within 25% four times in five, though small ones can be far off."}, "notes": ["The gradients are for atoms at rest. Vzz is the tensor's principal value of largest size. A coupling is the size of eQVzz/h, for the isotope's tabulated quadrupole moment Q (Stone, IAEA, INDC(NDS)-0833, 2021). A site's number counts its element's sites in the structure's order.", "The remaining notes are on the crystal's structure and ground state.", "The gap of a halide in r²SCAN+rVV10 is typically 25 to 35% too narrow, by our tests."], "values": {"sites": {"Na": {"Vzz_1e21_V_per_m2": 0.185, "asymmetry": 0.0, "isotope": "23Na", "quadrupole_coupling_size_MHz": 0.466, "highest_NQR_line_MHz": 0.233}, "Li": {"Vzz_1e21_V_per_m2": 0.009, "asymmetry": 0.0, "isotope": "7Li", "quadrupole_coupling_size_MHz": 0.0086, "highest_NQR_line_MHz": 0.0043}, "Ca1": {"Vzz_1e21_V_per_m2": 0.108, "asymmetry": 0.0, "isotope": "43Ca", "quadrupole_coupling_size_MHz": 0.106, "highest_NQR_line_MHz": 0.023}, "Ca2": {"Vzz_1e21_V_per_m2": 0.64, "asymmetry": 0.0, "isotope": "43Ca", "quadrupole_coupling_size_MHz": 0.636, "highest_NQR_line_MHz": 0.136}, "Cl1": {"Vzz_1e21_V_per_m2": 2.82, "asymmetry": 0.79, "Vzz_axis": "at 69° to its shortest bond (to Na)", "isotope": "35Cl", "quadrupole_coupling_size_MHz": 5.57, "highest_NQR_line_MHz": 3.06}, "Cl2": {"Vzz_1e21_V_per_m2": -3.15, "asymmetry": 0.62, "Vzz_axis": "at 89° to its shortest bond (to Li)", "isotope": "35Cl", "quadrupole_coupling_size_MHz": 6.22, "highest_NQR_line_MHz": 3.31}}}, "structure": {"cell": {"a": 6.757, "c": 18.404}, "sites": [["Na", "3a", 0, 0, 0], ["Li", "3a", 0, 0, 0.4974], ["Ca", "3a", 0, 0, 0.3008], ["Ca", "3a", 0, 0, 0.8036], ["Cl", "9b", -0.0017, 0.699, 0.402], ["Cl", "9b", 0.0258, 0.3403, 0.5651]], "relaxed_in": "r²SCAN+rVV10", "starting_structure": "a calculated one from the Alexandria database"}, "ground_state": {"method": "r²SCAN+rVV10", "program": "dft", "energy_above_hull_meV_per_atom": 21, "magnetic_order": "none"}, "notes_on_the_results": {"notes": ["By Löwdin's projections, Cl1's p orbital along the axis of Vzz holds 1.83 electrons, and the two across it 1.90 each on average; Cl2's p orbital along the axis of Vzz holds 1.91 electrons, and the two across it 1.86 each on average. These counts move charge from anions to cations, so they compare only between sites with like neighbours, and to about 0.03 electron. In our tests an imbalance of under 0.2 electron followed the gradient poorly."]}, "run_times": {"this_property": ["r²SCAN+rVV10 single point with electric field gradients (10 atoms, 196 k-points): 27 s on 4 vCPUs (Intel Xeon).", "r²SCAN+rVV10 single point (10 atoms, 196 k-points): 47 s on 4 vCPUs (Intel Xeon).", "Together these used 4.9 vCPU-minutes."]}}